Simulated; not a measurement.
{"material": "amorphous AlN", "defect": "Si in place of Al", "method": "These results are calculated by density functional theory, in the hybrid HSE06 unless a key names another functional. The film is modelled by 6 periodic cells, with no surface, which were chosen from 12 for a low energy and a wide gap. First the learned potential PET-MAD-S 1.6 quenched them from the melt at about 100 K/ps, with springs to keep hot anions from pairing. r²SCAN then aged each by keeping whichever of over 100 local disturbances lowered it, and r²SCAN+rVV10 relaxed it to zero stress. Plain r²SCAN then relaxed its atoms once more. Each site is a random Al atom of a cell. The film only relaxes about the defect, and isn't melted or annealed with it, so an impurity that was there during growth may be bonded otherwise. Our plane-wave PAW DFT code relaxed each charge at fixed volume and spin, first in r²SCAN (500 eV) from distorted starts and from the neighbouring charges' structures, and then in HSE06 (450 eV) from the best of those, at the k-point (¼, ¼, ¼), with Γ too for the band edges. Spin–orbit coupling and zero-point motion are left out. Charged cells have Kumagai and Oba's correction, and vertical levels that of Gake et al., both in our own code, with the film's dielectric constants from perturbation theory in r²SCAN, at Γ in one to three of its cells.", "known_error": "In our tests, mostly on vacancies, H and main-group guests in oxides and nitrides, a site's thermodynamic level in HSE06 moved by 0.05 eV in VASP at the same structures (root mean square), by 0.2 in a cell four times as large, and by 0.2 with 60% more starts, which moved a mean of six sites by 0.1. Most hardly moved, and a few by 1 eV or more. Those starts moved HSE06's vertical levels by 0.4 eV, and formation energies in both HSE06 and r²SCAN by 0.2, apart from two sites in Si₃N₄. Where we compared them, HSE06's gaps of such cells lay from about 1.5 eV under measured ones (SiO₂ and AlN) to about 1 over (Nb₂O₅), so whether a level near an edge is in a real film's gap isn't settled.", "check_against_measurements": "We found no measured level of an identified defect in an amorphous nitride. In HSE06, eleven vertical levels in amorphous oxides were 0.9 eV from measured absorption, photoemission and detrapping energies (root mean square), which misses our bar of 0.6, though an absorption also has the attraction that these leave out. The error in a change was 1.2 eV, against 2.1 for predicting none. HSE06's thermodynamic levels in two silicate glasses failed against redox potentials in melts: under 80% of pairs were in order, and changes were worse than predicting none. A melt compensates each charge and these cells don't, and the errors follow the defect's charge, by about 1 eV for each unit.", "definitions": "A level is the Fermi level at which two relaxed charges are equal in energy, whatever barrier lies between them. A vertical level keeps the atoms of its first charge, and has no attraction between electron and hole. Each method's edges are its own highest filled and lowest empty levels of the same cell with nothing added. They can be tail states, and they and the film's own traps can lie on the miscoordinated atoms that a fast quench leaves. U is the level at which a charge gains an electron less that at which it loses one. It is given only at sites where every carrier is on or beside the defect, and the spin on the Si changes in both steps with no bond between anions made or broken, so its mean needn't be the difference of the mean levels. A carrier counts as spread if under about half of it lies in a sphere of 15 atoms' volume. So small a cell can't hold a shallow, hydrogen-like state. A state with no unpaired electron is spin-restricted. Each method has its own state of each charge, which is the lowest that it found, except that one with a spread carrier has to be 0.7 eV lower to count, and one with a carrier trapped elsewhere 0.5 eV. Charges that weren't tried can be lower, as the film itself can trap further carriers. A bond is any contact within 0.45 Å of the covalent radii's sum that no third atom bridges at over 80°. Formation energies have the Fermi level at the method's own valence edge, and exchange atoms with Si and fcc Al. They leave out what the glass itself gained, where undoing the defect shows a gain. If the Si held all the change, its formal valence would be the charge plus 3.", "charges_tried": ["+1", "0", "−1"], "sites": 6, "levels": [{"charges": "+1/0", "above_valence_edge_in_hse06_ev": {"mean": 2.96, "standard_deviation": 0.25, "sites": 6}, "below_conduction_edge_in_hse06_ev": {"mean": 0.56, "standard_deviation": 0.2, "sites": 6}, "above_valence_edge_by_site_in_hse06_ev": [3.03, 2.88, 2.96, 3.41, 2.68, 2.79], "above_valence_edge_where_all_carriers_are_on_or_beside_the_defect_in_hse06_ev": {"mean": 3.18, "standard_deviation": 0.31, "sites": 2}, "above_valence_edge_in_r2scan_ev": {"mean": 2.28, "standard_deviation": 0.19, "sites": 6}, "notes_on_hse06": ["At 4 of the 6 sites a carrier lies mainly on the film's atoms beyond the defect's first neighbours at charge 0, in a trap that the film has anyway or that the defect made."]}, {"charges": "0/−1", "above_valence_edge_in_hse06_ev": {"mean": 2.48, "standard_deviation": 0.39, "sites": 6}, "below_conduction_edge_in_hse06_ev": {"mean": 1.03, "standard_deviation": 0.39, "sites": 6}, "above_valence_edge_by_site_in_hse06_ev": [2.68, 2.82, 1.9, 2.42, 2.9, 2.18], "above_valence_edge_where_all_carriers_are_on_or_beside_the_defect_in_hse06_ev": {"mean": 2.16, "standard_deviation": 0.37, "sites": 2}, "above_valence_edge_in_r2scan_ev": {"mean": 1.98, "standard_deviation": 0.38, "sites": 6}, "notes_on_hse06": ["At 2 of the 6 sites a carrier lies mainly on the film's atoms beyond the defect's first neighbours at charge 0, in a trap that the film has anyway or that the defect made.", "At 2 of the 6 sites a carrier lies mainly on the film's atoms beyond the defect's first neighbours at charge 0 and −1, in a trap that the film has anyway or that the defect made."]}, {"charges": "+1/−1", "above_valence_edge_in_hse06_ev": {"mean": 2.72, "standard_deviation": 0.21, "sites": 6}, "below_conduction_edge_in_hse06_ev": {"mean": 0.8, "standard_deviation": 0.18, "sites": 6}, "above_valence_edge_by_site_in_hse06_ev": [2.85, 2.85, 2.43, 2.91, 2.79, 2.48], "above_valence_edge_where_all_carriers_are_on_or_beside_the_defect_in_hse06_ev": {"mean": 2.75, "standard_deviation": 0.22, "sites": 4}, "above_valence_edge_in_r2scan_ev": {"mean": 2.13, "standard_deviation": 0.2, "sites": 6}, "notes_on_hse06": ["At 2 of the 6 sites a carrier lies mainly on the film's atoms beyond the defect's first neighbours at charge −1, in a trap that the film has anyway or that the defect made."]}], "vertical_levels": [{"from_charge": "0", "to_charge": "+1", "above_valence_edge_in_hse06_ev": {"mean": 1.14, "standard_deviation": 0.01, "sites": 2}, "below_conduction_edge_in_hse06_ev": {"mean": 2.37, "standard_deviation": 0.12, "sites": 2}, "above_valence_edge_by_site_in_hse06_ev": [null, null, 1.14, 1.15, null, null], "notes_on_hse06": ["At 4 of the 6 sites there is no value, as a carrier lay away from the defect, the orbital nearest the gap wasn't the defect's, the changed state wasn't found on it, or a calculation failed. The mean leaves such sites out."]}, {"from_charge": "0", "to_charge": "−1", "above_valence_edge_in_hse06_ev": {"mean": 3.87, "standard_deviation": 0.22, "sites": 2}, "below_conduction_edge_in_hse06_ev": {"mean": -0.35, "standard_deviation": 0.09, "sites": 2}, "above_valence_edge_by_site_in_hse06_ev": [null, null, 3.71, 4.02, null, null], "notes_on_hse06": ["At 4 of the 6 sites there is no value, as a carrier lay away from the defect, the orbital nearest the gap wasn't the defect's, the changed state wasn't found on it, or a calculation failed. The mean leaves such sites out.", "At 2 of the 6 sites it lies within the conduction band."]}, {"from_charge": "−1", "to_charge": "0", "above_valence_edge_in_hse06_ev": {"mean": 0.79, "standard_deviation": 0.35, "sites": 3}, "below_conduction_edge_in_hse06_ev": {"mean": 2.68, "standard_deviation": 0.39, "sites": 3}, "above_valence_edge_by_site_in_hse06_ev": [null, null, 0.46, 0.75, 1.15, null], "notes_on_hse06": ["At 3 of the 6 sites there is no value, as a carrier lay away from the defect, the orbital nearest the gap wasn't the defect's, the changed state wasn't found on it, or a calculation failed. The mean leaves such sites out."]}], "u_by_charge_in_hse06_ev": {"0": {"mean": -1.03, "standard_deviation": 0.05, "sites": 2}}, "states_in_hse06": [{"charge": "+1", "sites_where_it_is_the_lowest_of_the_charges_tried_somewhere_in_the_gap": 6, "sites_by_unpaired_electrons": {"0": 6}, "bonds_of_the_added_Si": {"N": {"mean_number": 4.0, "mean_length_angstrom": 1.77}}, "formation_energy_in_r2scan_ev": {"mean": -0.76, "standard_deviation": 0.53, "sites": 6}}, {"charge": "0", "sites_by_where_its_carriers_lie": {"some trapped elsewhere in the film": 4, "on or beside the defect": 2}, "sites_where_it_is_the_lowest_of_the_charges_tried_somewhere_in_the_gap": 1, "sites_by_unpaired_electrons": {"1": 6}, "sites_by_element_with_most_spin": {"Al": 4, "Si": 2}, "the_guests_spin_and_bonds_are_of": "the 2 of these sites with no carrier elsewhere", "spin_on_the_added_Si_where_the_state_has_unpaired_electrons": {"mean": 0.39, "standard_deviation": 0.01, "sites": 2}, "bonds_of_the_added_Si": {"N": {"mean_number": 3.5, "mean_length_angstrom": 1.83}}, "formation_energy_in_r2scan_ev": {"mean": 1.53, "standard_deviation": 0.53, "sites": 6}}, {"charge": "−1", "sites_by_where_its_carriers_lie": {"on or beside the defect": 4, "some trapped elsewhere in the film": 2}, "sites_where_it_is_the_lowest_of_the_charges_tried_somewhere_in_the_gap": 6, "sites_by_unpaired_electrons": {"0": 6}, "the_guests_spin_and_bonds_are_of": "the 4 of these sites with no carrier elsewhere", "bonds_of_the_added_Si": {"N": {"mean_number": 3.0, "mean_length_angstrom": 1.79}, "Al": {"mean_number": 0.8, "mean_length_angstrom": 2.49}}, "formation_energy_in_r2scan_ev": {"mean": 3.51, "standard_deviation": 0.44, "sites": 6}}], "film": {"cells": 6, "atoms_in_a_cell": {"Al": 54, "N": 54}, "atoms_of_all_its_cells_by_number_of_bonds_in_r2scan": {"Al": {"3": 6, "4": 301, "5": 17}, "N": {"3": 14, "4": 291, "5": 19}}, "density_in_r2scan_rvv10_g_per_cm3": 3.12, "static_dielectric_constant_in_r2scan": 9.81, "electronic_dielectric_constant_in_r2scan": 4.37, "gap_in_hse06_ev": 3.52, "gap_in_r2scan_ev": 2.77, "cells_found_to_trap_one_hole_stably_with_nothing_added_in_hse06": "6 of 6", "level_of_that_hole_above_valence_edge_in_hse06_ev": {"mean": 0.6, "standard_deviation": 0.09, "sites": 6}, "cells_found_to_trap_one_electron_stably_with_nothing_added_in_hse06": "5 of 6", "level_of_that_electron_above_valence_edge_in_hse06_ev": {"mean": 3.32, "standard_deviation": 0.23, "sites": 6}}, "run_times": ["a batch of r²SCAN relaxations in our DFT code, 79 runs (108 atoms): 9 to 619 s each on 16 vCPUs (AMD EPYC, Intel Xeon).", "a batch of r²SCAN single points in our DFT code, 6 runs (108 atoms): 7 to 10 s each on 16 vCPUs (AMD EPYC).", "a batch of HSE06 relaxations in our DFT code, 30 runs (108 atoms): 36 to 518 s each on 16 vCPUs (AMD EPYC).", "a batch of HSE06 single points in our DFT code, 10 runs (108 atoms): 16 to 257 s each on 16 vCPUs (AMD EPYC)."]}